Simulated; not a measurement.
{"formula": "Ba2PtZrO6", "space_group": "Fm-3m", "property": "point defect", "of": {"defect": "interstitial H"}, "method": {"name": "r²SCAN supercell at one k-point, searched from several starting structures in PBEsol, corrected for its size, and set against HSE06's band edges", "program": "VASP 6.6.1, with our DFT code for the band edges and the permittivity, and pydefect 0.10.1 for the correction"}, "notes": ["Charges from +1 to −1 were calculated, in a supercell of 60 atoms whose images lie 10.1 Å apart. There, at one mean-value k-point, away from Γ, VASP relaxed ten defect structures with PBEsol, and then, with r²SCAN, the best at each charge that the defect held. A relaxation stops, often at its first step in the second functional, once it is predicted to gain under 4 meV more in the first or 8 meV in the second, and that gain is counted. One that runs out of steps may have up to 50 meV left. The size correction (after Kumagai and Oba) uses a static permittivity of 19.7.", "The band edges are HSE06's, by our DFT code, 3.3 eV apart. Aligned by the mean electrostatic potential, HSE06's valence-band top lies 0.90 eV below r²SCAN's, and its conduction-band bottom 0.47 eV above r²SCAN's, whose gap is 1.95 eV with the supercell's settings. These values leave out spin–orbit coupling, which narrows the ground state's gap by 0.12 eV. Unless it is said below, a deep level stays put while those edges move, so its depth changes by that edge's shift.", "Only its likeliest places were calculated, so a lower one may have been missed. Only the nearest neighbours are listed, so longer bonds may be left out.", "The remaining notes are on the crystal's structure and ground state.", "In our tests on compounds of Rh, Ir, Pd, Pt or Au with oxygen or a halogen, the gap in r²SCAN was typically 30 to 50% narrower than HSE06's, which may itself be too wide.", "With spin–orbit coupling a gap in r²SCAN is usually too narrow, so it needn't be nearer the real one than the gap without."], "caution": "Some of these results are doubtful; see the notes after them.", "structure": {"cell": {"a": 8.211}, "sites": [["Ba", "8c", 0.25, 0.25, 0.25], ["Pt", "4a", 0, 0, 0], ["Zr", "4b", 0.5, 0.5, 0.5], ["O", "24e", 0.2464, 0, 0]], "relaxed_in": "r²SCAN", "starting_structure": "a calculated one from the Alexandria database"}, "values": {"stable_charges": null, "transition_levels": null, "formation_energy_with_fermi_level_at_valence_band_top_eV": null, "formation_energy_with_fermi_level_in_mid_gap_eV": null}, "ground_state": {"method": "r²SCAN", "program": "our DFT code", "energy_above_hull_meV_per_atom": 0, "magnetic_order": "none"}, "notes_on_the_results": {"notes": ["The defect's levels aren't settled, since at a charge of −1 a run didn't finish or didn't settle.", "The study goes on without counting those runs of the defect, so none of the numbers below is settled. As the Fermi level rises through the gap, the defect's charge goes from +1 to 0, then −1. (+1/0) lies 2.41 eV above the valence-band top and 0.90 eV below the conduction-band bottom: its electron traps itself on a single Pt (one with 6 O neighbours). That comes from the closed shell's own orbital, counted from the band edge, which avoids the self-interaction that spreads such a carrier. This level moves with that edge, so HSE06's shift is no part of its depth. (0/−1) isn't settled: it comes out 2.78 eV above the valence-band top and 0.54 eV below the conduction-band bottom, but would move towards the trapped electron's level by as much as that one is too deep. The crossing (+1/−1) doesn't depend on that, and lies 2.59 eV above the valence-band top. A missing state could only deepen the donor level.", "At a charge of +1, it has 1 O at 0.99 Å. At a charge of −1, it has 1 O at 1.06 Å. At a charge of 0 the defect has the trapped electron. 54% of its orbital is on one Pt, with 24% in all on two O nearby. The Pt's 6 bonds to O, of 1.98 to 2.03 Å, lengthen by between 0.01 and 0.19 Å.", "Formation energy, not settled: 1.52 eV with the Fermi level in mid-gap (−0.13 eV at the valence-band top and 1.74 eV at the conduction-band bottom), under the conditions of growth that favour the defect most, with a chemical potential, counted from the element at 0 K, of −1.04 eV for H, in equilibrium with elemental Pt, solid BaZrO₃ from the Materials Project, solid Ba(OH)₂ from the Materials Project and solid Ba₂Pt(OH)₈ from the Materials Project. Steam and other gaseous compounds are counted only as solids at 0 K, so in a crystal that hydrogen reduces easily the true energy is higher. Where the energy is below zero, the defect would form until it had moved the Fermi level. From H₂ gas at 1000 K and 1 bar, whatever else that would form, H⁺ costs −0.46 eV with the Fermi level at the valence-band top.", "At a charge of 0 the defect can capture a hole from the valence-band top, which frees 2.41 eV. Its luminescence isn't settled, since its levels aren't, so these numbers are only for information. The atoms then move, by 1.9 amu^½ Å in mass-weighted distance, and give 1.07 eV to phonons, so the emission peaks at 1.34 eV. Of that relaxation, 0.26 eV is the correction for the cell's size, mostly for the ions' polarisation beyond it. The motion and its forces are only those within the cell. By the forces that set off that motion, the phonons' mean energy is 81 meV, and so the Huang–Rhys factor is 13. That makes the band 0.70 eV wide at half its height in the cold, and 0.73 eV at 300 K. The two states' parabolas cross 0.42 eV up, which is the classical barrier to capture without light. Any error in HSE06's gap passes into these energies.", "At a charge of −1 at least one starting structure didn't settle, or rearranged the whole cell, and is left out."], "on_the_method": {"known_error": "This sort of defect wasn't checked systematically, but donors' levels deeper than 0.1 eV were 0.4 eV from measured ones on average, and anion vacancies' 0.6 eV; formation energies were 0.5 eV off for Schottky and Frenkel pairs, nearly all in halides, and a like calculation of neutral oxygen vacancies was 0.8 eV off."}}, "run_times": {"this_property": ["Our DFT code, HSE06 single point (10 atoms, 4×4×4 k-mesh): 10 s on 16 vCPUs (AMD EPYC).", "Our DFT code, r²SCAN single point with band energies (10 atoms, 5×5×5 k-mesh, bands at 4 k-points): 10 s on 4 vCPUs (Intel Xeon).", "Our DFT code, r²SCAN DFPT Γ-point phonons, permittivity and Born charges with their ground state (10 atoms, 5×5×5 k-mesh, further k-points of its own for the field's response): 25 s on 16 vCPUs (AMD EPYC).", "pydefect, finite-size charge corrections, 14 runs: 2 to 3 s each on 4 vCPUs (AMD EPYC), summing to 31 s.", "Its runs, timed or not, include those on the perfect crystal, and any on an element, but not those behind its hull of competing phases."]}}